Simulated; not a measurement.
{"formula": "La3Mg3Pt2Au", "space_group": "P-62m", "property": "Mössbauer parameters", "of": {"nucleus": "197Au"}, "method": {"name": "r²SCAN", "program": "dft", "known_error": "Those of linear gold(I) were 11 to 38% too small, and those of square-planar gold(III) up to 1.9 mm/s off, most of all where the measured one is near zero."}, "notes": ["Spin–orbit coupling is left out, which can move the gradients at and beside Pt and Au. In our tests it moved some heavy elements' by next to nothing, and Bi's in Bi₂Se₃ by over half.", "The line was fitted to shifts from −1.47 to +2.45 mm/s, so one outside that range may be further off."], "values": {"sites": {"Au": {"isomer_shift_mm_per_s": null, "quadrupole_splitting_mm_per_s": 0.63, "Vzz_1e21_V_per_m2": 5.9, "asymmetry": 0, "Vzz_axis": "along c"}}}, "structure": {"cell": {"a": 7.726, "c": 4.18}, "sites": [["La", "3f", 0.4213, 0, 0], ["Mg", "3g", 0.7611, 0, 0.5], ["Pt", "2d", "1/3", "2/3", 0.5], ["Au", "1a", 0, 0, 0]], "relaxed_in": "r²SCAN", "starting_structure": "a calculated one from the Open Quantum Materials Database"}, "ground_state": {"method": "r²SCAN", "program": "dft", "energy_above_hull_meV_per_atom": 0, "magnetic_order": "none"}, "notes_on_the_results": {"notes": ["The parameters are for atoms at rest. Velocities are for the γ ray of 77.3 keV. The splitting has the sign of eQVzz, for the ground level's tabulated quadrupole moment Q of +547 mb (Stone, IAEA, INDC(NDS)-0833, 2021).", "At Au the isomer shift comes out as +5.99 mm/s.", "By Löwdin's projections in the DFT code, Au's d orbitals hold 9.72 electrons, and dxy + dx²−y² − (dxz + dyz)/2 − dz² is −0.03, with z along the axis of Vzz. These counts move charge from anions to cations, so they compare only between sites with like neighbours, and to about 0.03 electron. A positive imbalance makes Vzz more positive, but uneven p orbitals, which aren't counted, often outweigh it.", "The isomer shift is against a source in Pt, from the density at the nucleus by a straight line that is fitted to the measured shifts of 12 sites. It misses those by nearly a fifth of their range, so the shift isn't given as a value."]}, "run_times": {"this_property": ["r²SCAN single point with electric field gradients (9 atoms, 2,420 k-points): 3.8 min on 4 vCPUs (Intel Xeon).", "r²SCAN single point with electric field gradients on a coarser k-mesh as a check (9 atoms, 1,215 k-points): 51 s on 4 vCPUs (Intel Xeon).", "r²SCAN single point (9 atoms, 588 k-points): 42 s on 4 vCPUs (AMD EPYC).", "Together these used 21 vCPU-minutes."]}}